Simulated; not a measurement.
{"material": "amorphous SiO₂/largely crystalline HfO₂ with an oxide layer of 75% Ba and 25% Gd", "family": "dipole layers between amorphous silica and largely crystalline hafnia", "design": {"dopant": "Gd", "codopant": "Ba", "share": 75}, "added_cations_1e14_per_cm2": {"Ba": 5.44, "Gd": 1.81}, "method": "Learned potentials made this structure. NEP89 quenched the two films, and PET-MAD relaxed them, and then, with every mass set to 25 u, melted the middle of the stack at 5000 K, held it at 3200 K for 4.5 ps, cooled it to 1400 K in 9 ps and then to 100 K, and relaxed it. r²SCAN in VASP at 420 eV (PAW, Γ point, dipole correction) then relaxed it for up to 12 steps, towards 0.12 eV/Å. Atoms tagged 0 stayed where the potentials put them, and those tagged 2 moved as one body. A threshold shift is the vacuum step of a blank, which is the same stack with a layer of HfO₂, less this stack's. The learned potential is poor for open 4f shells, so it melted Y in place of Gd, and only the DFT relaxation tells the two apart. There Gd is trivalent, with its 4f electrons held in the core, so their levels are left out of the gap. Our DFT code has no PAW file of Eu, Gd or Yb with 4f in the core, so VASP calculated these cells. The undoped ones are our DFT code's.", "check_against_measurements": "This method missed its check: for six elements, differences between mean shifts were 0.32 V off, where 0.25 was allowed and predicting no change gives 0.44. That supports a large change's direction, and not its size. The other quantities are unchecked. No measured shift was compared for Ba. Measured with Gd alone, in other stacks: about −0.35 V from a cap of unknown dose, though +0.11 V without the gate's silicon overlayer (Caraveo-Frescas et al., Applied Physics Letters, 2012).", "limits": "There is no silicon channel, gate metal or fixed charge, and the layer was put at the interface by hand. The potentials have no explicit long-range electrostatics. PET-MAD's energies favour large dipoles more than r²SCAN's do, so it probably exaggerates differences between layers. The slab's free faces can set its gap. The melt's height is fixed by an assumed volume for each oxide, which the added thickness mostly repeats.", "note": "This is one small glass. Its step scatters from glass to glass by 0.6 to 1.2 V, depending on the layer, so only the mean of many is a prediction. A state's shares are of its weight inside VASP's PAW spheres, and another division would give other shares.", "zero_of_the_shifts": "The blank only adds HfO₂ to HfO₂, which should shift nothing, yet its vacuum step lies 0.26 ± 0.05 V from that of the stack with no layer, for an unknown cause. So the zero of these shifts is unsure by about that much, and those from the blank were mostly more negative than the measured ones.", "threshold_shift_of_all_cells_V": {"mean": -1.005, "standard_error": 0.079, "cells": 126, "mean_from_the_stack_with_no_layer": -0.74}, "r2SCAN": {"vacuum_step_hafnia_less_silica_eV": -0.631, "slab_gap_eV": 3.882, "highest_filled_state_shares": {"O": 0.92, "Si": 0.0, "Hf": 0.0, "Ba": 0.02, "Gd": 0.06}, "lowest_empty_state_shares": {"O": 0.17, "Si": 0.0, "Hf": 0.79, "Ba": 0.0, "Gd": 0.03}, "threshold_shift_V": -0.645, "largest_force_left_eV_per_angstrom": 0.147, "dopants": {"Ba": {"effective_coordination_number": 5.55, "oxygen_bond_angstrom": 2.734, "share_of_its_oxygens_on_Si": 0.67, "share_of_its_oxygens_on_Hf": 0.52}, "Gd": {"effective_coordination_number": 3.66, "oxygen_bond_angstrom": 2.201, "share_of_its_oxygens_on_Si": 0.5, "share_of_its_oxygens_on_Hf": 0.38}}, "Si_O_Si_bridges": 40, "oxygens_on_one_Si": 16, "O_O_bonds": 0}, "structure_from_the_learned_potentials": {"cell_angstrom": [10.5, 10.5, 30.0], "elements": "O O O O O O Si O Si Si Si O O O O O Si Si Si O O O O O O Si Si Si O O O Si O O O O Si O O O O Si O O O O Si Si O O Si Si O O Si O O O O O Si Si Si Si O O O Si O O O Si O O Hf O O Hf Hf Hf O O O Hf O O O O Hf O O O Hf O O Hf O O O O Hf O Hf O O Hf O O O O O O Hf Hf Hf O Hf Hf O O O Hf Hf O Hf O O O Hf O Hf O O O O O O O O Hf Hf O O Hf O O Ba O O O Gd O Ba Ba Ba Gd O O O Ba Ba", "tags": "01000110010010111010110110011101111010000110111101110000110000011010101022221112112112212212212122211122122221112211111112221112121121212122221111111111111111111", "positions_angstrom": [[2.609, 7.785, 8.399], [4.862, 9.073, 12.143], [5.663, 5.964, 8.616], [4.306, 8.141, 6.451], [8.296, 1.01, 6.288], [7.002, 10.387, 13.226], [0.519, 5.997, 11.226], [8.242, 5.737, 7.611], [5.286, 4.387, 8.55], [7.775, 6.624, 14.177], [10.488, 8.053, 6.565], [6.395, 3.799, 7.541], [7.664, 5.31, 15.123], [2.153, 3.563, 5.831], [5.121, 3.825, 10.079], [7.54, 8.498, 11.711], [2.223, 7.933, 14.801], [8.825, 5.439, 6.125], [1.284, 8.229, 9.195], [3.838, 4.085, 7.888], [4.183, 1.408, 9.648], [1.932, 9.239, 15.737], [0.274, 1.742, 6.121], [7.624, 5.999, 12.583], [5.495, 1.336, 14.85], [6.728, 1.001, 6.618], [0.624, 3.317, 6.365], [7.099, 0.954, 14.466], [7.681, 6.632, 9.936], [7.833, 0.355, 15.769], [6.477, 1.127, 8.246], [5.458, 0.451, 9.313], [1.669, 8.342, 13.338], [6.319, 0.12, 10.64], [6.292, 7.339, 14.271], [6.797, 8.0, 7.635], [0.927, 3.473, 9.524], [1.538, 8.068, 6.047], [9.853, 0.628, 8.316], [2.889, 5.972, 6.376], [6.051, 10.086, 6.194], [2.7, 9.72, 17.132], [0.488, 1.996, 10.073], [4.785, 4.361, 5.471], [3.93, 2.532, 12.063], [2.489, 3.52, 9.995], [3.854, 2.771, 10.498], [0.038, 0.43, 9.776], [9.567, 6.902, 5.827], [0.143, 4.742, 10.219], [6.341, 9.62, 11.948], [8.115, 7.032, 11.411], [9.976, 4.324, 5.795], [4.895, 9.647, 8.516], [7.15, 6.618, 8.428], [6.222, 2.207, 5.634], [8.953, 7.697, 14.297], [1.288, 9.812, 9.56], [7.487, 4.775, 5.362], [0.604, 3.731, 7.92], [3.409, 4.463, 6.354], [5.507, 8.925, 7.197], [6.265, 3.812, 5.92], [5.009, 6.793, 15.072], [5.754, 4.924, 18.77], [0.049, 7.833, 8.217], [1.342, 5.464, 12.445], [2.859, 7.511, 6.816], [1.404, 7.2, 10.457], [9.984, 9.557, 6.216], [9.723, 6.997, 11.518], [9.77, 0.587, 6.709], [8.854, 3.712, 22.624], [1.862, 8.963, 22.631], [7.105, 10.376, 23.109], [3.605, 1.317, 24.638], [10.483, 5.083, 20.912], [1.714, 2.338, 17.54], [1.775, 2.664, 20.664], [5.356, 2.464, 24.212], [7.836, 2.269, 13.899], [4.087, 2.476, 20.458], [3.61, 9.008, 24.589], [8.699, 9.406, 20.417], [1.639, 3.775, 19.065], [1.858, 6.241, 22.821], [7.108, 6.567, 24.633], [8.069, 7.606, 20.129], [7.106, 5.126, 23.108], [1.857, 3.713, 22.627], [8.196, 6.318, 17.733], [5.36, 3.71, 22.625], [3.606, 10.376, 23.113], [0.108, 9.912, 20.968], [8.856, 8.961, 22.627], [1.803, 5.927, 19.725], [0.108, 6.567, 24.636], [5.355, 0.989, 22.824], [7.107, 1.318, 24.634], [5.678, 0.826, 18.399], [6.902, 4.994, 17.122], [2.862, 5.93, 18.058], [8.856, 2.464, 24.209], [3.608, 3.758, 24.583], [2.519, 7.715, 20.187], [1.859, 7.712, 24.213], [1.857, 0.99, 22.823], [0.106, 1.318, 24.636], [3.609, 6.565, 24.634], [7.31, 4.916, 21.002], [5.363, 6.357, 16.59], [3.599, 5.106, 20.916], [0.107, 10.378, 23.112], [3.607, 5.126, 23.107], [8.984, 5.942, 19.571], [8.667, 3.917, 18.851], [5.354, 4.08, 20.488], [2.947, 5.089, 16.302], [6.745, 2.96, 16.821], [0.155, 6.758, 18.899], [3.861, 3.318, 17.029], [5.358, 7.713, 24.209], [1.857, 2.464, 24.211], [0.106, 9.009, 24.587], [5.354, 0.888, 20.332], [1.506, 9.46, 18.203], [3.881, 7.926, 14.713], [8.857, 0.988, 22.821], [1.921, 9.61, 20.183], [5.355, 8.961, 22.624], [5.058, 1.8, 16.792], [7.004, 10.296, 20.982], [5.358, 6.238, 22.819], [6.776, 2.397, 20.475], [7.104, 9.009, 24.584], [10.358, 2.199, 20.786], [7.107, 3.76, 24.585], [3.725, 10.27, 20.925], [0.104, 3.76, 24.582], [0.107, 5.128, 23.109], [8.858, 7.713, 24.212], [8.858, 6.24, 22.821], [1.966, 1.178, 19.382], [8.637, 3.156, 20.678], [3.004, 0.842, 16.754], [1.744, 6.588, 15.51], [3.151, 0.335, 13.429], [4.057, 9.052, 17.547], [8.783, 10.145, 18.617], [10.451, 1.795, 16.979], [10.082, 9.38, 12.893], [9.712, 10.303, 10.969], [9.852, 8.302, 16.893], [10.381, 2.908, 14.102], [5.027, 7.518, 19.215], [8.427, 1.473, 17.526], [4.294, 5.405, 14.535], [0.555, 0.581, 13.552], [1.544, 3.761, 16.043], [3.562, 6.832, 11.988], [6.014, 3.744, 13.145]]}, "structure_after_r2SCAN": {"cell_angstrom": [10.5, 10.5, 30.0], "elements": "O O O O O O Si O Si Si Si O O O O O Si Si Si O O O O O O Si Si Si O O O Si O O O O Si O O O O Si O O O O Si Si O O Si Si O O Si O O O O O Si Si Si Si O O O Si O O O Si O O Hf O O Hf Hf Hf O O O Hf O O O O Hf O O O Hf O O Hf O O O O Hf O Hf O O Hf O O O O O O Hf Hf Hf O Hf Hf O O O Hf Hf O Hf O O O Hf O Hf O O O O O O O O Hf Hf O O Hf O O Ba O O O Gd O Ba Ba Ba Gd O O O Ba Ba", "tags": "01000110010010111010110110011101111010000110111101110000110000011010101022221112112112212212212122211122122221112211111112221112121121212122221111111111111111111", "positions_angstrom": [[2.609, 7.785, 8.399], [4.806, 9.19, 12.126], [5.663, 5.964, 8.616], [4.306, 8.141, 6.451], [8.296, 1.01, 6.288], [6.9, 10.525, 13.267], [0.46, 6.009, 11.235], [8.242, 5.737, 7.611], [5.286, 4.387, 8.55], [7.572, 6.841, 14.222], [10.488, 8.053, 6.565], [6.395, 3.799, 7.541], [7.423, 5.561, 15.21], [2.153, 3.563, 5.831], [5.135, 3.819, 10.068], [7.52, 8.612, 11.75], [2.018, 8.233, 14.783], [8.825, 5.439, 6.125], [1.278, 8.234, 9.197], [3.838, 4.085, 7.888], [4.173, 1.421, 9.648], [1.65, 9.54, 15.696], [0.274, 1.742, 6.121], [7.455, 6.159, 12.644], [5.327, 1.502, 14.882], [6.728, 1.001, 6.618], [0.624, 3.317, 6.365], [6.932, 1.108, 14.509], [7.64, 6.735, 9.948], [7.668, 0.543, 15.83], [6.477, 1.127, 8.246], [5.449, 0.462, 9.315], [1.507, 8.592, 13.289], [6.321, 0.176, 10.639], [6.102, 7.589, 14.262], [6.797, 8.0, 7.635], [0.931, 3.485, 9.524], [1.538, 8.068, 6.047], [9.853, 0.628, 8.316], [2.889, 5.972, 6.376], [6.051, 10.086, 6.194], [2.411, 10.129, 17.053], [0.51, 2.0, 10.056], [4.785, 4.361, 5.471], [3.924, 2.594, 12.067], [2.495, 3.537, 9.988], [3.862, 2.795, 10.494], [0.048, 0.448, 9.763], [9.567, 6.902, 5.827], [0.137, 4.746, 10.217], [6.297, 9.721, 11.976], [8.046, 7.117, 11.445], [9.976, 4.324, 5.795], [4.895, 9.647, 8.516], [7.15, 6.618, 8.428], [6.222, 2.207, 5.634], [8.766, 7.895, 14.341], [1.289, 9.819, 9.556], [7.487, 4.775, 5.362], [0.604, 3.731, 7.92], [3.409, 4.463, 6.354], [5.507, 8.925, 7.197], [6.265, 3.812, 5.92], [4.801, 7.103, 15.072], [5.408, 5.325, 18.734], [0.049, 7.833, 8.217], [1.285, 5.504, 12.469], [2.859, 7.511, 6.816], [1.333, 7.213, 10.458], [9.984, 9.557, 6.216], [9.642, 6.944, 11.564], [9.77, 0.587, 6.709], [8.519, 4.303, 22.583], [1.526, 9.554, 22.59], [6.77, 10.968, 23.068], [3.27, 1.908, 24.597], [10.15, 5.657, 20.857], [1.471, 2.779, 17.526], [1.42, 3.195, 20.641], [5.021, 3.055, 24.171], [7.68, 2.434, 13.969], [3.736, 3.009, 20.466], [3.275, 9.599, 24.548], [8.394, 9.98, 20.437], [1.341, 4.266, 19.029], [1.523, 6.832, 22.78], [6.772, 7.158, 24.593], [7.857, 8.173, 20.121], [6.771, 5.718, 23.067], [1.522, 4.304, 22.586], [7.787, 6.876, 17.741], [5.024, 4.301, 22.584], [3.271, 10.967, 23.072], [-0.201, 10.485, 20.941], [8.521, 9.552, 22.587], [1.491, 6.451, 19.654], [-0.227, 7.158, 24.595], [5.02, 1.58, 22.783], [6.772, 1.909, 24.593], [5.299, 1.271, 18.452], [6.693, 5.322, 17.221], [2.605, 6.386, 18.039], [8.52, 3.055, 24.168], [3.273, 4.35, 24.542], [2.2, 8.237, 20.113], [1.524, 8.303, 24.173], [1.522, 1.582, 22.782], [-0.229, 1.91, 24.595], [3.273, 7.156, 24.593], [6.971, 5.495, 20.954], [5.103, 6.668, 16.591], [3.262, 5.668, 20.888], [-0.228, 10.969, 23.071], [3.272, 5.718, 23.067], [8.686, 6.519, 19.507], [8.225, 4.47, 18.74], [4.975, 4.608, 20.478], [2.749, 5.468, 16.32], [6.408, 3.297, 16.775], [-0.138, 7.225, 18.768], [3.586, 3.652, 17.017], [5.022, 8.304, 24.169], [1.522, 3.055, 24.171], [-0.229, 9.6, 24.546], [5.018, 1.43, 20.371], [1.261, 9.947, 18.181], [3.682, 8.249, 14.701], [8.521, 1.579, 22.78], [1.61, 10.13, 20.174], [5.02, 9.552, 22.584], [4.76, 2.114, 16.778], [6.694, 10.87, 20.964], [5.022, 6.83, 22.778], [6.425, 2.958, 20.481], [6.769, 9.601, 24.543], [9.974, 2.814, 20.711], [6.772, 4.352, 24.545], [3.38, 10.825, 20.916], [-0.231, 4.351, 24.542], [-0.229, 5.719, 23.068], [8.522, 8.304, 24.172], [8.522, 6.831, 22.781], [1.627, 1.689, 19.391], [8.251, 3.761, 20.638], [2.681, 1.247, 16.677], [1.553, 6.877, 15.454], [3.028, 0.504, 13.402], [3.817, 9.505, 17.375], [8.5, 10.645, 18.623], [10.221, 2.236, 16.903], [9.924, 9.617, 12.948], [9.677, 10.328, 10.922], [9.479, 8.847, 16.856], [10.246, 3.184, 14.142], [4.744, 7.976, 19.054], [8.188, 1.934, 17.485], [4.071, 5.717, 14.528], [0.413, 0.852, 13.553], [1.307, 4.19, 16.065], [3.444, 7.007, 12.059], [5.84, 3.93, 13.324]]}, "run_times": ["melt and quench of 2 cells with the learned potential PET-MAD, 64 runs (161 atoms): 1,948 to 7,378 s each on 4 vCPUs (AMD EPYC, Intel Xeon).", "r²SCAN relaxation in VASP, 126 runs (161 atoms): 1,208 to 7,001 s each on 16 vCPUs (AMD EPYC, Intel Xeon).", "HSE06 single point in VASP, 4 runs (161 atoms): 1,937 to 2,268 s each on 16 vCPUs (AMD EPYC)."]}